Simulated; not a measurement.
{"formula": "ScIn3", "space_group": "Pm-3m", "property": "surface energy and work function", "of": {"face": "(1 1 0)", "terminations": ["ScIn, with 2 In at 1.59 Å beneath it as cut", "2 In, with ScIn at 1.59 Å beneath it as cut"]}, "method": {"name": "r²SCAN on a slab", "program": "dft", "known_error": "In our r²SCAN tests, work functions were 0.2 eV too low on average and up to 0.7 (37 faces of 16 crystals), and five elements' mean surface energies within 21% of measurement; compounds' are untested."}, "notes": ["The surface stress is rough: in our test on one face of a metal, it went from 0.8 to 1.9 N/m with the mesh and the thickness.", "The cut breaks 21.0 In–In (3.18 Å) and 21.0 Sc–In (3.18 Å) bonds per nm², for the two new faces together.", "The slab's two sides differ, so its energy and stress are their means, and any pair of numbers is in the order of the terminations.", "The slab is bare and stoichiometric. A learned potential (PET-OMat) chose its cut and starting positions, from which r²SCAN relaxed it, with its middle held. A reconstruction may have been missed, and no other thickness was tried."], "values": {"mean_surface_energy_J_per_m2": 0.82, "work_function_eV": [3.77, 4.07], "mean_tensile_surface_stress_averaged_over_directions_N_per_m": 1.6, "outer_atoms_move_out_from_slab_middle_A": [{"Sc": -0.3, "In": 0.16}, {"In": 0.09}]}, "structure": {"cell": {"a": 4.491}, "sites": [["Sc", "1a", 0, 0, 0], ["In", "3c", 0, 0.5, 0.5]], "relaxed_in": "r²SCAN", "starting_structure": "a measured one from the Crystallography Open Database", "slab": {"atoms": 20, "thickness_A": 15.9, "surface_cell": {"a": 4.49, "b": 6.35, "gamma": 90.0}}}, "ground_state": {"method": "r²SCAN", "program": "dft", "energy_above_hull_meV_per_atom": 0, "magnetic_order": "none"}, "notes_on_the_results": {"notes": ["Another cut of this face gives 0.76 J/m².", "Another cut of this face gives 0.77 J/m²."]}, "run_times": {"this_property": ["The learned potential PET-OMat, first guess at the structure, which DFT may not use (4 atoms): 9 s on 4 vCPUs (AMD EPYC).", "The learned potential PET-OMat, screening and relaxations of candidate slabs, 3 runs (at most 112 atoms): from 19 s (1 face) to 56 s (9 faces) on 16 vCPUs (Intel Xeon), summing to 1.7 min.", "r²SCAN relaxation in a fixed cell, 5 runs (cell with vacuum): from 15 s (12 atoms, 81 k-points, 4 steps) to 63 s (40 atoms, 30 k-points, 5 steps) on 16 vCPUs (AMD EPYC), summing to 3.2 min.", "r²SCAN single point, 4 runs (cell with vacuum): from 15 s (24 atoms, 81 k-points) to 47 s (40 atoms, 63 k-points) on 16 vCPUs (AMD EPYC), summing to 2.2 min.", "r²SCAN single point, 5 runs: from 17 s (4 atoms, 2,535 k-points) to 69 s (8 atoms, 1,323 k-points) on 4 vCPUs (AMD EPYC), summing to 3.3 min.", "Together these used 2.1 vCPU-hours.", "These runs were for 5 cuts of its faces together."]}}